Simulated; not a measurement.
{"formula": "KHg2F8", "space_group": "C2/m", "property": "band gap", "method": {"name": "HSE06, without phonons or spin–orbit coupling, but for the values that name the coupling", "program": "dft", "known_error": "We have no test on such magnets, and in our tests on 44 magnetic insulators of 3d metals HSE06 missed the measured gap by 0.7 eV on average."}, "notes": ["Whether the gap is direct is judged in the zone of the magnetic cell, which is twice as large as the crystal's primitive cell and folds its bands.", "That is with the moments along c, and is only an estimate, since a magnet's band edges may be other states in the two methods.", "The remaining notes are on the crystal's structure and ground state.", "r²SCAN+rVV10 can choose the wrong magnetic order, or give one to a crystal that really has none."], "caution": "The crystal's structure or ground state is in some doubt; see the notes after the results.", "values": {"band_gap_eV": 0.19, "gap_type": "indirect, but nearly direct", "least_direct_gap_eV": 0.22, "band_gap_with_spin_orbit_eV": 0.19, "sizes_of_the_largest_moments_within_atomic_spheres_μB": {"Hg": 0.19}}, "structure": {"cell": {"a": 9.424, "b": 7.899, "c": 5.099, "beta": 103.2}, "sites": [["K", "2a", 0, 0, 0], ["Hg", "4i", 0.352, 0, 0.7054], ["F", "4i", 0.137, 0, 0.6205], ["F", "4i", 0.4281, 0, 0.2268], ["F", "8j", 0.1456, 0.2521, 0.2655]], "relaxed_in": "r²SCAN+rVV10", "starting_structure": "a calculated one from the Alexandria database"}, "ground_state": {"method": "r²SCAN+rVV10", "program": "dft", "energy_above_hull_meV_per_atom": 63, "band_gap_eV": 0.11, "band_gap_with_spin_orbit_eV": 0.1, "magnetic_order": "antiferromagnetic"}, "notes_on_the_results": {"notes": ["Spin–orbit coupling doesn't change the gap in r²SCAN+rVV10 on this structure, and so is taken not to change HSE06's.", "The coupling changes the ground state's gap by at most a third, and on average narrows its direct gaps by under a third of the least one, so the bands are taken not to be inverted by it.", "The remaining notes are on the crystal's structure and ground state.", "The crystal's relaxation moved far from the starting structure.", "Another structure of this formula, one built by analogy with a form of KCe₂F₈, in space group P-1, lies 60 meV per atom below the crystal."]}, "run_times": {"this_property": ["HSE06 single point with band energies, 2 runs (22 atoms, 24 k-points, spin-polarised): 72 s (bands at 8 k-points) and 74 s (bands at 9 k-points) on 16 vCPUs (Intel Xeon)."]}}